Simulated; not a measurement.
{"molecule": "imidazole", "what": "How imidazole ionises, takes up an electron and breaks into ions, in the gas", "formula": "C3H4N2", "smiles": "c1c[nH]cn1", "about": "Each species is calculated as one molecule in vacuum, in its lowest form found. Molecules are chosen to fill series, and some have never been made.", "series": ["The ions of aromatic heterocycles, in the gas", "Ions by the loss of H from aromatic heterocycles, in the gas"], "method": {"program": "PySCF 2.15.1, with density fitting. Our own code converges most of its orbitals, by direct minimisation, moves the atoms, and does some of its sums in a faster order.", "structures": "Relaxed in ωB97X-D3(BJ) and def2-TZVP (def2-SVP on C and H past 12 atoms), with core potentials beyond Kr, and with diffuse s and p functions for an anion. Differences of its forces gave the harmonic vibrations. Hirshfeld's charges and spins rest on spherical, spin-restricted Hartree–Fock atoms in their ground configurations, with fractional fillings.", "search": "A neutral's shapes, conformers and spins were searched with the learned potential OrbMol-v2, and then with DFT. Each ion was relaxed in its likely spins, first in def2-SVP, from the neutral's structure, from forms that the potential proposed and, with up to 8 atoms, from stretched and bent ones. It's the lowest form that any start reached, even if its bonds changed. Other isomers weren't searched for, and may lie lower.", "energies": "Differences of single points on those structures, with all electrons and scalar relativity (X2C), in x2c-TZVPPall with diffuse s, p and d functions (on H, x2c-TZVPall with a diffuse s). Each electronic state is the lowest found in ωB97X-D3(BJ), and the other methods start from it. Open shells are unrestricted, and so is a singlet where that was found to lower it. The main method is ωB97M-V, whose VV10 term is added after convergence, and B2GP-PLYP is a double hybrid. Each species has the spin that is lowest in ωB97M-V, unless all three other functionals put another lower. PBE0, and r²SCAN more so, tend to spread a hole or an extra electron too widely, which makes such ions too stable. An anion counts only if it holds its electron, in ωB97M-V and at its own structure, since the energy of one that doesn't depends on the basis.", "CCSD(T)": "On BHandHLYP's determinant of the same state, in x2c-QZVPPall with diffuse s to f functions (on H, x2c-TZVPPall with diffuse s and p). The empty orbitals are cut to the natural ones with fillings over about 10⁻⁴, and MP2 adds the rest. The valence is correlated, with the outer core of groups 1 to 12 and the filled d shell of groups 13 and 14. It isn't extrapolated to a complete basis.", "shared_terms": "Every method's value includes the same spin–orbit shift, from two-component X2C with Boettger's screening, in a split-valence basis, with 30% exact and 70% non-collinear Slater exchange, whose spin part is scaled where a transition metal's spin would otherwise change. In tests that scaling itself lowered a state by up to 0.14 eV (2% of an ionisation energy), and which states had it isn't recorded. The shift can also miss much of a degenerate level's lowering, which matters most in small radicals of heavy metals. Adiabatic values and thresholds are for 0 K, with the same unscaled zero-point energies. Vertical ones have none. An affinity is positive where the anion lies below the neutral."}, "checks_against_measurements": ["On 58 measured vertical ionisation energies of main-group molecules (all closed-shell, and mostly halides, hydrides and organics), ωB97M-V is off by a mean of 0.14 eV (1.3%), which passes the limit of 3% that was set beforehand, as do its trends. Its mean signed error is -0.7%, and its largest is 0.64 eV. Its differences between related molecules are 8% off, and 123 of the 123 that are clearly not zero have the right sign. The other methods' mean errors are PBE0-D3(BJ) 2.6% on 58, r²SCAN-D4 3.9% on 58, B2GP-PLYP-D3(BJ) 1.5% on 58, CCSD(T) 0.8% on 57.", "On 34 measured adiabatic ionisation energies of main-group molecules (mostly small hydrides, halides and alkyls, and none of Ga, In, Sn or Zn), ωB97M-V is off by a mean of 0.16 eV (1.6%), which passes the limit of 3% that was set beforehand, as do its trends. Its mean signed error is -1.5%, and its largest is 0.49 eV. Its differences between related molecules are 6% off, and 62 of the 63 that are clearly not zero have the right sign. The other methods' mean errors are PBE0-D3(BJ) 2.0% on 52, r²SCAN-D4 2.6% on 52, B2GP-PLYP-D3(BJ) 1.4% on 52, CCSD(T) 0.7% on 52. Cases that ωB97M-V was probably fitted to don't count for it.", "On 16 measured thresholds of dissociative ionisation (of halomethanes, three hydrides and three carbonyls), ωB97M-V is off by a mean of 0.25 eV (2.1%), which passes the limit of 3% that was set beforehand, as do its trends. Its mean signed error is -2.1%, and its largest is 0.86 eV. Its differences between related molecules are 8% off, and 20 of the 21 that are clearly not zero have the right sign. The other methods' mean errors are PBE0-D3(BJ) 0.8% on 16, r²SCAN-D4 2.1% on 16, B2GP-PLYP-D3(BJ) 4.0% on 16, CCSD(T) 1.0% on 14.", "Vertical affinities and the other thresholds have no check of their own."], "check_of_the_search": "120 of these molecules, of up to 25 atoms, were drawn at random and calculated again from other starts, with twice the search. Of 63 main-group ones, 59 kept their ionisation energies and adiabatic affinity within 0.05 eV (about 0.5% of an ionisation energy), and in 1 a value changed by over 0.2 eV or only one search found the ion. Of 57 with a transition metal, 54 kept their ionisation energies and adiabatic affinity within 0.05 eV (about 0.5% of an ionisation energy), and in none a value changed by over 0.2 eV or only one search found the ion.", "check_in_a_second_code": "Psi4 1.11 repeated ωB97M-V's single points for 56 small molecules drawn at random, from its own first guess and with no search for the electronic state. Of 99 adiabatic ionisation energies and affinities, 88 agree within 0.02 eV (about 0.2% of an ionisation energy, or 1% of an affinity), and 9 differ by over 0.1 eV. In 8 of those Psi4's total energies are the higher, as they would be if it stopped in a higher state. The median difference is 0.3 meV. ", "ionisation": {"vertical_ionisation_energy": {"eV": {"ωB97M-V": 8.97, "PBE0-D3(BJ)": 8.95, "r²SCAN-D4": 8.9, "B2GP-PLYP-D3(BJ)": 9.03, "CCSD(T)": 9.09}, "agreement": "They agree on its sign, and span 0.19 eV (2% of ωB97M-V's).", "of_which_eV": {"spin–orbit": 0.0}}, "adiabatic_ionisation_energy": {"eV": {"ωB97M-V": 8.67, "PBE0-D3(BJ)": 8.65, "r²SCAN-D4": 8.6, "B2GP-PLYP-D3(BJ)": 8.74, "CCSD(T)": 8.78}, "agreement": "They agree on its sign, and span 0.18 eV (2% of ωB97M-V's).", "of_which_eV": {"zero-point": -0.03, "spin–orbit": 0.0}}, "the_ion's_relaxation_from_the_neutral's_structure_in_ωB97M-V_eV": -0.26, "the_orbital_that_is_emptied_in_ωB97M-V": {"percent_on": {"C 2p": 92, "N 2p": 6}, "rms_radius_Å": 1.6, "without_that_electron_it_is_a": "doublet"}}, "attachment": {"notes": ["At the neutral's structure, imidazole⁻ isn't bound in these calculations, so no vertical affinity is given.", "No form of imidazole⁻ was found that holds its electron and lies less than 1 eV above imidazole, in ωB97X-D3(BJ) and without zero-point energy.", "With its dipole of 3.8 D in ωB97M-V, the neutral may hold an electron very weakly at its own structure, farther out than these bases reach."]}, "breaking": {"a_threshold_is": "The least energy that an electron has to bring, for two parts at rest in their lowest forms. An ion can appear later than that, since no barrier or rate of breaking is calculated, and attachment happens only at the molecule's resonances, which aren't calculated either. A negative threshold means that the step gives out energy. To break a bond into neutrals or an ion pair, an electron usually has to excite the molecule first, which can take several eV more than the energy given. Only the breaks that are listed were calculated, and another, such as one within a ligand or the loss of H2 or HX, may need less.", "breaks": [{"parts": [{"species": "C3H3N2 (SMILES C1=CN=C[N]1)", "spins": {"C3H3N2 (SMILES C1=CN=C[N]1)": "doublet", "C3H3N2⁺ (from the SMILES C1=CN=C[N]1)": "singlet", "C3H3N2⁻ (from the SMILES C1=CN=C[N]1)": "singlet"}, "in_ωB97M-V_eV": {"adiabatic ionisation energy": 9.53, "adiabatic electron affinity": 2.52}}, {"species": "H", "name": "hydrogen atom", "spins": {"H": "doublet", "H⁺": "singlet", "H⁻": "singlet"}, "in_ωB97M-V_eV": {"adiabatic ionisation energy": 13.45, "adiabatic electron affinity": 0.76}}], "thresholds": [{"bond dissociation energy at 0 K": "imidazole → C3H3N2 (SMILES C1=CN=C[N]1) + H", "eV": {"ωB97M-V": 4.07, "PBE0-D3(BJ)": 4.03, "r²SCAN-D4": 3.97, "B2GP-PLYP-D3(BJ)": 4.08, "CCSD(T)": 4.07}, "agreement": "They agree on its sign, and span 0.11 eV (3% of ωB97M-V's).", "of_which_eV": {"zero-point": -0.39, "spin–orbit": 0.0}}, {"dissociative ionisation": "e⁻ + imidazole → C3H3N2⁺ (from the SMILES C1=CN=C[N]1) + H + 2 e⁻", "eV": {"ωB97M-V": 13.6, "PBE0-D3(BJ)": 13.78, "r²SCAN-D4": 13.84, "B2GP-PLYP-D3(BJ)": 13.65, "CCSD(T)": 13.67}, "agreement": "They agree on its sign, and span 0.24 eV (2% of ωB97M-V's).", "of_which_eV": {"zero-point": -0.42, "spin–orbit": 0.0}, "dissociation_energy_of_imidazole⁺_into_these_in_ωB97M-V_eV": 4.93}, {"dissociative ionisation": "e⁻ + imidazole → C3H3N2 (SMILES C1=CN=C[N]1) + H⁺ + 2 e⁻", "eV": {"ωB97M-V": 17.52, "PBE0-D3(BJ)": 17.67, "r²SCAN-D4": 17.57, "B2GP-PLYP-D3(BJ)": 17.66, "CCSD(T)": 17.67}, "agreement": "They agree on its sign, and span 0.15 eV (1% of ωB97M-V's).", "of_which_eV": {"zero-point": -0.39, "spin–orbit": 0.0}, "dissociation_energy_of_imidazole⁺_into_these_in_ωB97M-V_eV": 8.85}, {"dissociative attachment": "e⁻ + imidazole → C3H3N2⁻ (from the SMILES C1=CN=C[N]1) + H", "eV": {"ωB97M-V": 1.54, "PBE0-D3(BJ)": 1.55, "r²SCAN-D4": 1.52, "B2GP-PLYP-D3(BJ)": 1.48, "CCSD(T)": 1.48}, "agreement": "They agree on its sign, and span 0.07 eV (5% of ωB97M-V's).", "of_which_eV": {"zero-point": -0.38, "spin–orbit": 0.0}}, {"dissociative attachment": "e⁻ + imidazole → C3H3N2 (SMILES C1=CN=C[N]1) + H⁻", "eV": {"ωB97M-V": 3.31, "PBE0-D3(BJ)": 3.45, "r²SCAN-D4": 3.29, "B2GP-PLYP-D3(BJ)": 3.57, "CCSD(T)": 3.35}, "agreement": "They agree on its sign, and span 0.28 eV (8% of ωB97M-V's).", "of_which_eV": {"zero-point": -0.39, "spin–orbit": 0.0}}, {"ion pair": "e⁻ + imidazole → C3H3N2⁺ (from the SMILES C1=CN=C[N]1) + H⁻ + e⁻", "eV": {"ωB97M-V": 12.84, "PBE0-D3(BJ)": 13.2, "r²SCAN-D4": 13.16, "B2GP-PLYP-D3(BJ)": 13.14, "CCSD(T)": 12.95}, "agreement": "They agree on its sign, and span 0.36 eV (3% of ωB97M-V's).", "of_which_eV": {"zero-point": -0.42, "spin–orbit": 0.0}}]}], "notes": ["In ωB97M-V the lowest dissociative ionisation here is e⁻ + imidazole → C3H3N2⁺ (from the SMILES C1=CN=C[N]1) + H + 2 e⁻, at 13.60 eV. It's the lowest in the other methods too.", "In ωB97M-V the lowest dissociative attachment here is e⁻ + imidazole → C3H3N2⁻ (from the SMILES C1=CN=C[N]1) + H, at 1.54 eV. It's the lowest in the other methods too."]}, "structures": [{"species": "imidazole", "spin": "singlet", "starts_relaxed": {"by the learned potential": 16, "by DFT": 1}, "in_ωB97X-D3(BJ)": {"parts": [{"part": "CH", "count": 1, "distances_Å": {"C–H": 1.08}, "Hirshfeld_charge_e": 0.02}, {"part": "CH", "count": 1, "distances_Å": {"C–C": 1.365, "C–H": 1.078}, "Hirshfeld_charge_e": 0.02}, {"part": "NH", "count": 1, "distances_Å": {"C–N": 1.377, "N–H": 1.005}, "Hirshfeld_charge_e": 0.08}, {"part": "CH", "count": 1, "distances_Å": {"N–C": 1.36, "C–H": 1.081}, "Hirshfeld_charge_e": 0.12}, {"part": "N", "count": 1, "distances_Å": {"C–N": [1.308, 1.378]}, "Hirshfeld_charge_e": -0.24}], "zero_point_energy_eV": 1.96, "atoms_Å": "C 0.000 0.000 0.000; C -1.017 0.909 -0.033; N -2.170 0.159 -0.094; C -1.799 -1.150 -0.096; N -0.499 -1.283 -0.040; H 1.061 0.191 0.050; H -1.032 1.987 -0.018; H -3.110 0.512 -0.131; H -2.518 -1.956 -0.140"}}, {"species": "imidazole⁺", "spin": "doublet", "⟨S²⟩_in_ωB97M-V": 0.76, "starts_relaxed": {"by the learned potential": 26, "by DFT": 2}, "in_ωB97X-D3(BJ)": {"parts": [{"part": "CH", "count": 1, "distances_Å": {"C–H": 1.083}, "Hirshfeld_charge_e": 0.27, "Hirshfeld_spin": 0.29}, {"part": "CH", "count": 1, "distances_Å": {"C–C": 1.456, "C–H": 1.082}, "Hirshfeld_charge_e": 0.3, "Hirshfeld_spin": 0.37}, {"part": "NH", "count": 1, "distances_Å": {"C–N": 1.33, "N–H": 1.013}, "Hirshfeld_charge_e": 0.21, "Hirshfeld_spin": 0.03}, {"part": "CH", "count": 1, "distances_Å": {"N–C": 1.385, "C–H": 1.083}, "Hirshfeld_charge_e": 0.35, "Hirshfeld_spin": 0.33}, {"part": "N", "count": 1, "distances_Å": {"C–N": [1.324, 1.332]}, "Hirshfeld_charge_e": -0.14, "Hirshfeld_spin": -0.01}], "zero_point_energy_eV": 1.931, "atoms_Å": "C 0.000 0.000 0.000; C -0.648 -1.292 -0.175; N -1.950 -1.023 -0.177; C -2.094 0.345 -0.013; N -0.914 0.953 0.093; H 1.065 0.186 0.051; H -0.236 -2.286 -0.287; H -2.703 -1.693 -0.278; H -3.062 0.830 0.021"}}], "run_times": ["search over shapes, conformers and spins, with the learned potential OrbMol-v2, 2 runs (8 to 9 atoms): 16 to 26 s each on 4 vCPUs (AMD EPYC).", "ωB97X-D3(BJ) relaxations of a neutral species, with its vibrations, and its single points in four functionals and with spin–orbit coupling, and its ions at that structure, its Hartree–Fock orbitals and its dipole in small fields, in PySCF, 3 runs (1 to 9 atoms): 6 to 624 s each on 4 vCPUs (AMD EPYC).", "CCSD(T) in a quadruple-zeta basis, in PySCF, 5 runs (8 to 9 atoms): 44 to 250 s each on 8 vCPUs (AMD EPYC, Intel Xeon).", "search over the ions' shapes, conformers and spins, with the learned potential OrbMol-v2, 2 runs (8 to 9 atoms): 31 to 42 s each on 4 vCPUs (AMD EPYC).", "ωB97X-D3(BJ) relaxations of a cation, with its vibrations, and its single points in four functionals and with spin–orbit coupling, in PySCF, 3 runs (1 to 9 atoms): 4 to 494 s each on 4 vCPUs (AMD EPYC).", "ωB97X-D3(BJ) relaxations of an anion, in PySCF (9 atoms): 141 s on 4 vCPUs (AMD EPYC).", "ωB97X-D3(BJ) relaxations of an anion, with its vibrations, and its single points in four functionals and with spin–orbit coupling, in PySCF, 2 runs (1 to 8 atoms): 4 to 472 s each on 4 vCPUs (AMD EPYC).", "CCSD(T) in a quadruple-zeta basis, in PySCF, 3 runs (1 atoms): 4 s each on 4 vCPUs (AMD EPYC)."]}